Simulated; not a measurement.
{"material": "amorphous SiO₂/largely crystalline HfO₂ with an oxide layer of P, at 3.6×10¹⁴ cations/cm²", "family": "thinner and thicker dipole layers between amorphous silica and largely crystalline hafnia", "design": {"dopant": "P", "codopant": null, "share": 50, "cations": 4}, "added_cations_1e14_per_cm2": {"P": 3.63}, "method": "Learned potentials made this structure. NEP89 quenched the two films, and PET-MAD relaxed them, and then, with every mass set to 25 u, melted the middle of the stack at 5000 K, held it at 3200 K for 4.5 ps, cooled it to 1400 K in 9 ps and then to 100 K, and relaxed it. r²SCAN at 500 eV (PAW, Γ point, dipole correction) then relaxed it for up to 12 steps, towards 0.12 eV/Å. Atoms tagged 0 stayed where the potentials put them, and those tagged 2 moved as one body. The undoped stacks' and crystalline oxides' values were calculated beforehand in the DFT code, with the same PAW files. A threshold shift is the vacuum step of a blank, which is the same stack with a layer of HfO₂, less this stack's. In trials with P alone, at eight cations a cell, no chain of bonds joined the silica to the hafnia in 3 of 16 cells. The shift of such a cell is that of two separate faces with the oxide between them, and not of a bonded gate stack. The blank's layer has as many cations as this one. What HSE06 adds to the blank is taken from a blank with eight. No cell was tested for whether bonds still join the silica to the hafnia.", "check_against_measurements": "At this dose the method failed its check. With La, Al and Y, mean shifts from the blank were 0.165 V off, where predicting no shift gives 0.166, though the three came out in the measured order. From the stack with no layer, which wasn't the check's zero, they were 0.05 V off. The measured values were interpolated or scaled from other doses, and the other elements and quantities are unchecked at this one. No measured shift was compared for P.", "limits": "There is no silicon channel, gate metal or fixed charge, and the layer was put at the interface by hand. The potentials have no explicit long-range electrostatics. PET-MAD's energies favour large dipoles more than r²SCAN's do, so it probably exaggerates differences between layers. The slab's free faces can set its gap. The melt's height is fixed by an assumed volume for each oxide, which the added thickness mostly repeats.", "note": "This is one small glass. Its step scatters from glass to glass by 0.6 to 1.2 V, depending on the layer, so only the mean of many is a prediction. A state's shares are as the DFT code divides it among the atoms, and another division would give other shares.", "zero_of_the_shifts": "The blank only adds HfO₂ to HfO₂, which should shift nothing, yet its vacuum step lies 0.21 ± 0.05 V from that of the stack with no layer, for an unknown cause. So the zero of these shifts is unsure by about that much, and those from the blank were mostly more negative than the measured ones.", "threshold_shift_of_all_cells_V": {"mean": -0.43, "standard_error": 0.091, "cells": 123, "mean_from_the_stack_with_no_layer": -0.207}, "r2SCAN": {"vacuum_step_hafnia_less_silica_eV": -0.843, "slab_gap_eV": 4.222, "highest_filled_state_shares": {"O": 0.96, "Si": 0.0, "Hf": 0.04, "P": 0.0}, "lowest_empty_state_shares": {"O": 0.44, "Si": 0.0, "Hf": 0.56, "P": 0.0}, "threshold_shift_V": -0.144, "largest_force_left_eV_per_angstrom": 0.091, "dopants": {"P": {"effective_coordination_number": 3.92, "oxygen_bond_angstrom": 1.533, "share_of_its_oxygens_on_Si": 0.13, "share_of_its_oxygens_on_Hf": 0.73}}, "Si_O_Si_bridges": 45, "oxygens_on_one_Si": 6, "O_O_bonds": 0}, "structure_from_the_learned_potentials": {"cell_angstrom": [10.5, 10.5, 29.0], "elements": "O O O O O O Si O O O O Si O Si O O O O O O Si Si O O O Si O O Si Si O O Si O O O Si Si O O O Si O Si O Si O O O O O Si Si Si O O Si Si O Si O Si O Si O O O Si O O O Si O O O Hf O O O Hf Hf Hf O O O Hf Hf O O O O O O O O O O O Hf O O Hf O Hf O Hf O O Hf Hf O O Hf O O Hf Hf Hf O O O O O Hf Hf Hf O O O O O O Hf O O O Hf Hf O O Hf Hf O O O P O O O O P O O O P P O O", "tags": "10001101011011010100010001101011110100110100101110011000110110110010001012112222121121221212222111111221211221212112211222212111121221121112221211111111111111", "positions_angstrom": [[10.238, 5.364, 12.227], [0.661, 9.747, 8.455], [6.392, 0.08, 6.19], [7.056, 6.276, 8.08], [9.604, 0.803, 11.83], [6.693, 4.315, 10.064], [3.548, 4.322, 8.702], [3.706, 2.198, 16.365], [1.014, 5.761, 5.832], [1.213, 9.868, 11.014], [5.884, 8.517, 13.332], [2.032, 4.522, 6.131], [4.766, 6.601, 11.992], [6.486, 9.343, 10.176], [0.21, 8.219, 6.337], [8.734, 2.037, 9.718], [8.786, 9.761, 7.18], [3.802, 5.364, 9.903], [6.623, 9.384, 8.604], [3.448, 2.837, 9.349], [7.683, 5.137, 9.011], [5.569, 7.964, 11.821], [4.848, 4.446, 7.732], [6.923, 8.059, 6.255], [3.56, 4.6, 5.479], [0.913, 6.796, 9.587], [4.887, 3.914, 11.821], [0.083, 6.417, 8.243], [1.84, 9.583, 9.558], [8.781, 2.547, 8.204], [6.9, 7.892, 10.85], [2.598, 5.206, 12.315], [0.342, 10.342, 12.293], [2.113, 7.932, 9.441], [0.452, 0.403, 6.077], [1.012, 3.183, 12.17], [10.4, 6.648, 6.633], [6.131, 1.59, 6.757], [1.235, 5.288, 10.184], [8.642, 7.292, 12.618], [1.228, 3.154, 5.682], [1.139, 4.746, 11.735], [7.602, 1.926, 7.317], [0.953, 1.858, 6.643], [10.414, 7.482, 10.673], [5.069, 4.354, 6.126], [8.595, 5.8, 10.192], [4.989, 9.226, 10.909], [7.3, 2.412, 11.826], [2.431, 1.623, 7.252], [10.278, 2.245, 7.697], [1.119, 2.294, 13.532], [8.26, 1.316, 11.086], [3.51, 1.493, 8.445], [5.62, 2.829, 5.806], [5.017, 1.381, 7.911], [9.36, 6.488, 11.419], [6.524, 3.835, 11.638], [8.871, 6.285, 6.147], [4.005, 5.248, 11.509], [1.399, 0.77, 13.117], [7.275, 6.494, 6.488], [6.959, 4.65, 13.002], [9.481, 7.908, 13.881], [2.263, 4.556, 7.743], [8.531, 4.134, 8.072], [7.331, 0.067, 10.728], [10.399, 9.663, 7.009], [6.222, 5.468, 5.733], [3.064, 0.186, 9.254], [10.344, 9.162, 13.305], [7.186, 9.444, 7.069], [0.192, 1.252, 19.763], [4.078, 10.278, 23.509], [10.358, 2.258, 14.527], [9.377, 7.706, 19.44], [9.314, 2.631, 21.507], [7.574, 7.838, 23.463], [7.58, 10.28, 23.511], [5.826, 3.879, 23.091], [6.887, 5.514, 18.382], [7.577, 1.22, 21.986], [2.203, 8.023, 17.119], [7.724, 1.76, 19.839], [4.076, 2.585, 23.458], [10.279, 0.102, 18.208], [4.08, 6.465, 21.985], [9.327, 0.101, 21.697], [2.116, 4.063, 16.45], [4.075, 5.028, 23.517], [8.994, 10.457, 16.355], [2.32, 2.625, 21.506], [0.581, 5.024, 23.521], [9.322, 7.879, 21.506], [5.829, 0.102, 21.694], [8.65, 7.154, 17.576], [6.871, 5.691, 16.318], [5.225, 0.415, 13.909], [5.87, 2.15, 19.264], [7.595, 6.655, 19.908], [8.59, 4.094, 15.379], [5.83, 9.13, 23.083], [5.823, 2.628, 21.503], [6.575, 4.253, 14.91], [7.576, 5.029, 23.521], [9.494, 2.918, 19.391], [5.635, 4.047, 18.689], [0.571, 2.582, 23.462], [9.324, 3.879, 23.096], [8.815, 1.931, 15.689], [5.829, 5.349, 21.701], [4.522, 0.808, 19.871], [7.577, 6.468, 21.991], [6.129, 0.999, 17.646], [6.346, 9.606, 15.526], [2.331, 9.127, 23.084], [0.581, 6.462, 21.988], [5.162, 0.85, 15.972], [4.108, 7.253, 19.838], [2.336, 7.874, 21.499], [7.57, 2.586, 23.464], [4.084, 7.835, 23.457], [9.329, 5.352, 21.709], [2.165, 7.482, 19.204], [4.077, 1.216, 21.984], [7.741, 8.952, 16.905], [8.621, 9.493, 18.735], [1.523, 10.489, 17.154], [0.551, 8.883, 19.089], [0.586, 7.833, 23.455], [8.414, 7.95, 15.157], [2.329, 5.347, 21.698], [9.328, 9.131, 23.089], [2.479, 5.625, 18.332], [0.29, 5.53, 17.054], [0.579, 10.274, 23.514], [5.059, 9.058, 19.688], [9.187, 5.973, 15.948], [9.514, 2.06, 17.542], [2.325, 0.099, 21.695], [0.576, 1.214, 21.988], [2.327, 3.878, 23.091], [6.138, 8.587, 18.198], [5.83, 7.877, 21.499], [6.743, 2.289, 15.354], [2.663, 9.47, 17.265], [0.847, 3.742, 18.698], [10.38, 6.727, 14.557], [7.706, 10.34, 13.531], [0.475, 6.51, 19.885], [3.214, 3.392, 15.573], [8.428, 4.394, 18.555], [3.788, 9.894, 16.349], [4.4, 4.257, 15.177], [1.408, 4.75, 17.731], [6.365, 9.884, 13.95], [2.454, 2.912, 14.317], [3.214, 9.406, 18.756]]}, "structure_after_r2SCAN": {"cell_angstrom": [10.5, 10.5, 29.0], "elements": "O O O O O O Si O O O O Si O Si O O O O O O Si Si O O O Si O O Si Si O O Si O O O Si Si O O O Si O Si O Si O O O O O Si Si Si O O Si Si O Si O Si O Si O O O Si O O O Si O O O Hf O O O Hf Hf Hf O O O Hf Hf O O O O O O O O O O O Hf O O Hf O Hf O Hf O O Hf Hf O O Hf O O Hf Hf Hf O O O O O Hf Hf Hf O O O O O O Hf O O O Hf Hf O O Hf Hf O O O P O O O O P O O O P P O O", "tags": "10001101011011010100010001101011110100110100101110011000110110110010001012112222121121221212222111111221211221212112211222212111121221121112221211111111111111", "positions_angstrom": [[10.27, 5.431, 12.2], [0.661, 9.747, 8.455], [6.392, 0.08, 6.19], [7.056, 6.276, 8.08], [9.65, 0.962, 11.82], [6.662, 4.325, 10.019], [3.548, 4.322, 8.702], [3.955, 2.585, 16.313], [1.014, 5.761, 5.832], [1.232, 9.97, 10.987], [5.774, 8.669, 13.348], [2.032, 4.522, 6.131], [4.784, 6.718, 11.939], [6.499, 9.45, 10.173], [0.21, 8.219, 6.337], [8.758, 2.132, 9.737], [8.786, 9.761, 7.18], [3.819, 5.379, 9.89], [6.623, 9.384, 8.604], [3.448, 2.837, 9.349], [7.683, 5.137, 9.011], [5.557, 8.099, 11.822], [4.848, 4.446, 7.732], [6.923, 8.059, 6.255], [3.56, 4.6, 5.479], [0.919, 6.847, 9.564], [4.916, 4.027, 11.86], [0.083, 6.417, 8.243], [1.844, 9.61, 9.549], [8.781, 2.547, 8.204], [6.925, 8.036, 10.907], [2.622, 5.378, 12.302], [0.409, 10.522, 12.254], [2.13, 7.968, 9.446], [0.452, 0.403, 6.077], [1.161, 3.292, 12.088], [10.4, 6.648, 6.633], [6.131, 1.59, 6.757], [1.27, 5.359, 10.156], [8.694, 7.407, 12.583], [1.228, 3.154, 5.682], [1.189, 4.863, 11.707], [7.602, 1.926, 7.317], [0.953, 1.858, 6.643], [10.397, 7.532, 10.622], [5.069, 4.354, 6.126], [8.564, 5.824, 10.209], [4.994, 9.349, 10.887], [7.327, 2.52, 11.855], [2.431, 1.623, 7.252], [10.278, 2.245, 7.697], [1.294, 2.468, 13.476], [8.27, 1.418, 11.1], [3.51, 1.493, 8.445], [5.62, 2.829, 5.806], [5.017, 1.381, 7.911], [9.363, 6.541, 11.4], [6.544, 3.931, 11.612], [8.871, 6.285, 6.147], [4.031, 5.35, 11.498], [1.485, 0.926, 13.083], [7.275, 6.494, 6.488], [7.055, 4.871, 12.861], [9.556, 8.104, 13.779], [2.263, 4.556, 7.743], [8.531, 4.134, 8.072], [7.328, 0.217, 10.626], [10.399, 9.663, 7.009], [6.222, 5.468, 5.733], [3.064, 0.186, 9.254], [10.428, 9.339, 13.239], [7.186, 9.444, 7.069], [0.405, 1.722, 19.59], [4.313, 10.773, 23.334], [10.535, 2.562, 14.46], [9.604, 8.163, 19.284], [9.549, 3.126, 21.333], [7.809, 8.332, 23.289], [7.815, 10.775, 23.337], [6.06, 4.374, 22.917], [7.087, 5.979, 18.243], [7.812, 1.715, 21.812], [2.385, 8.464, 16.937], [7.946, 2.236, 19.662], [4.311, 3.08, 23.284], [10.492, 0.545, 18.06], [4.315, 6.96, 21.811], [9.562, 0.596, 21.523], [2.308, 4.435, 16.281], [4.31, 5.523, 23.342], [9.178, 10.861, 16.182], [2.555, 3.12, 21.331], [0.816, 5.52, 23.346], [9.557, 8.374, 21.331], [6.064, 0.597, 21.519], [8.829, 7.57, 17.461], [7.039, 6.068, 16.185], [5.361, 0.668, 13.755], [6.096, 2.569, 19.063], [7.825, 7.107, 19.759], [8.727, 4.436, 15.267], [6.065, 9.625, 22.909], [6.058, 3.123, 21.328], [6.714, 4.614, 14.789], [7.81, 5.524, 23.346], [9.714, 3.391, 19.226], [5.879, 4.47, 18.516], [0.806, 3.078, 23.287], [9.559, 4.374, 22.921], [8.969, 2.337, 15.592], [6.064, 5.844, 21.527], [4.743, 1.259, 19.689], [7.812, 6.963, 21.816], [6.388, 1.38, 17.453], [6.495, 9.917, 15.404], [2.566, 9.622, 22.909], [0.816, 6.957, 21.814], [5.379, 1.226, 15.79], [4.327, 7.702, 19.66], [2.571, 8.369, 21.324], [7.805, 3.081, 23.289], [4.319, 8.33, 23.282], [9.564, 5.847, 21.534], [2.393, 7.922, 19.006], [4.312, 1.711, 21.809], [7.941, 9.356, 16.766], [8.844, 9.934, 18.578], [1.714, 10.933, 16.965], [0.779, 9.34, 18.919], [0.821, 8.328, 23.281], [8.555, 8.25, 15.076], [2.564, 5.842, 21.524], [9.563, 9.626, 22.914], [2.723, 6.048, 18.136], [0.521, 5.945, 16.915], [0.814, 10.769, 23.34], [5.263, 9.518, 19.527], [9.333, 6.288, 15.902], [9.694, 2.492, 17.408], [2.56, 0.594, 21.52], [0.811, 1.71, 21.814], [2.562, 4.373, 22.917], [6.35, 8.992, 18.071], [6.065, 8.372, 21.324], [6.89, 2.645, 15.154], [2.851, 9.911, 17.073], [1.089, 4.159, 18.543], [10.476, 6.937, 14.444], [7.73, 10.319, 13.241], [0.713, 6.972, 19.706], [3.396, 3.702, 15.45], [8.671, 4.883, 18.324], [3.956, 10.312, 16.129], [4.55, 4.575, 14.981], [1.642, 5.164, 17.57], [6.403, 10.044, 13.815], [2.641, 3.084, 14.251], [3.437, 9.856, 18.548]]}, "run_times": ["melt and quench of 2 cells with the learned potential PET-MAD, 64 runs (158 atoms): 2,179 to 6,415 s each on 4 vCPUs (AMD EPYC, Intel Xeon).", "r²SCAN relaxation, 128 runs (158 atoms): 103 to 735 s each on 16 vCPUs (AMD EPYC, Intel Xeon).", "HSE06 single point, 4 runs (158 atoms): 361 to 470 s each on 16 vCPUs (AMD EPYC)."]}